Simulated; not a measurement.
{"formula": "Ba6PtCuAu2", "space_group": "R3", "property": "electric field gradients and quadrupole couplings", "method": {"name": "r²SCAN", "program": "dft", "known_error": "These runs use's own PAW data, which differ from the ground state's."}, "notes": ["The gradients are for atoms at rest. Vzz is the tensor's principal value of largest size. A coupling is the size of eQVzz/h, for the isotope's tabulated quadrupole moment Q (Stone, IAEA, INDC(NDS)-0833, 2021). A site's number counts its element's sites in the structure's order.", "Spin–orbit coupling is left out, which can move the gradients at and beside Pt and Au. In our tests it moved some heavy elements' by next to nothing, and Bi's in Bi₂Se₃ by over half."], "caution": "Some of these results are doubtful; see the notes after them.", "structure": {"cell": {"a": 8.078, "c": 22.607}, "sites": [["Ba", "9b", 0.0025, 0.3503, 0], ["Ba", "9b", 0.0243, 0.6727, 0.8374], ["Pt", "3a", 0, 0, 0.2558], ["Cu", "3a", 0, 0, 0.755], ["Au", "3a", 0, 0, 0.0759], ["Au", "3a", 0, 0, 0.5801]], "relaxed_in": "r²SCAN", "starting_structure": "a calculated one from the Alexandria database"}, "values": {"sites": {"Ba1": {"Vzz_1e21_V_per_m2": 6.11, "asymmetry": 0.79, "isotope": "137Ba", "quadrupole_coupling_size_MHz": 34.9, "highest_NQR_line_MHz": 19.2}, "Ba2": {"Vzz_1e21_V_per_m2": 5.36, "asymmetry": 0.41, "isotope": "137Ba", "quadrupole_coupling_size_MHz": 30.6, "highest_NQR_line_MHz": 15.7}, "Pt": {"Vzz_1e21_V_per_m2": null}, "Cu": {"Vzz_1e21_V_per_m2": 0.04, "asymmetry": 0.0, "isotope": "63Cu", "quadrupole_coupling_size_MHz": 0.228, "highest_NQR_line_MHz": 0.114}, "Au1": {"Vzz_1e21_V_per_m2": 0.93, "asymmetry": 0.0, "Vzz_axis": "along c", "isotope": "197Au", "quadrupole_coupling_size_MHz": 12.2, "highest_NQR_line_MHz": 6.12}, "Au2": {"Vzz_1e21_V_per_m2": -3.37, "asymmetry": 0.0, "Vzz_axis": "along c", "isotope": "197Au", "quadrupole_coupling_size_MHz": 44.6, "highest_NQR_line_MHz": 22.3}}}, "ground_state": {"method": "r²SCAN", "program": "dft", "energy_above_hull_meV_per_atom": 61, "magnetic_order": "none"}, "notes_on_the_results": {"notes": ["In 10²¹ V/m², Vzz comes out as −0.1 (asymmetry 0.00) at Pt. That isn't given as a value, since it changes much with the k-points.", "At Au1, a coarser mesh of k-points changes the gradient by 6%.", "By Löwdin's projections in the DFT code, Au1's d orbitals hold 9.71 electrons, and dxy + dx²−y² − (dxz + dyz)/2 − dz² is 0.00, with z along the axis of Vzz; Au2's d orbitals hold 9.71 electrons, and dxy + dx²−y² − (dxz + dyz)/2 − dz² is 0.00, with z along the axis of Vzz. These counts move charge from anions to cations, so they compare only between sites with like neighbours, and to about 0.03 electron. A positive imbalance makes Vzz more positive, but uneven p orbitals, which aren't counted, often outweigh it.", "The gradient at Au1 and Au2 is less sure than the known error says. Those of linear gold(I) were 11 to 38% too small, and those of square-planar gold(III) up to 1.9 mm/s off, most of all where the measured one is near zero.", "At Ba1, Ba2 and Cu, a coarser mesh of k-points may change the gradient by up to a quarter, or by 0.04 × 10²¹ V/m² where it is small."]}, "run_times": {"this_property": ["r²SCAN single point with electric field gradients (10 atoms, 10×10×10 k-mesh): 69 s on 16 vCPUs (Intel Xeon).", "r²SCAN single point with electric field gradients on a coarser k-mesh as a check (10 atoms, 448 k-points): 2.5 min on 4 vCPUs (Intel Xeon).", "r²SCAN single point (10 atoms, 6×6×6 k-mesh): 37 s on 16 vCPUs (AMD EPYC).", "Together these used 38 vCPU-minutes."]}}